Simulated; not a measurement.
{"formula": "MnAl2O4", "space_group": "Fd-3m", "property": "the elastic constants, and the bulk, shear and Young's moduli", "method": {"name": "small strains, starting from the crystal as relaxed in RPBE", "program": "our DFT code", "run_in": "RPBE", "as_run": ["Our DFT code strained the relaxed crystal, in RPBE."], "in_general": "The cell is strained slightly along each independent direction, its atoms are relaxed, and the elastic constants are read from the stresses, in the ground state's own method and magnetic order. The moduli are Hill's means for a dense polycrystal at 0 K. They say how a perfect crystal gives at first, and nothing of when it yields or breaks. Our DFT code, VASP or ABINIT gives the forces and stresses, and our own scripts fit the constants to them. Outside our DFT code they also relax the atoms, and they correct VASP's stress for its cutoff."}, "notes": ["Our DFT code strained the relaxed crystal, in RPBE."], "structure": {"origin_choice": 2, "cell": {"a": 8.339}, "sites": [["Mn", "8a", 0.125, 0.125, 0.125], ["Al", "16d", 0.5, 0.5, 0.5], ["O", "32e", 0.2662, 0.2662, 0.2662]], "relaxed_in": "RPBE", "starting_structure": "a calculated one from the Materials Project"}, "values": {"bulk_modulus_in_GPa": 169, "shear_modulus_in_GPa": 74, "Young's_modulus_in_GPa": 193}, "notes_on_the_results": {"notes": ["Elastic constants in GPa (atoms relaxed under strains of about 1%): C₁₁ = 237, C₁₂ = 134, C₄₄ = 93.7.", "A polycrystal, by Hill's mean: bulk modulus 169 GPa, shear modulus 73.7 GPa, Young's modulus 193 GPa, Poisson's ratio 0.31."]}, "run_times": {"this_calculation": ["Our DFT code, RPBE relaxation in a fixed cell for the elastic constants, 2 runs (14 atoms, 5×5×5 k-mesh, spin-polarised, 3 steps): 7 to 25 s each on 16 vCPUs.", "Our DFT code, RPBE relaxation in a fixed cell for the elastic constants (14 atoms, 5×5×5 k-mesh, spin-polarised, 2 steps): 7 s on 4 vCPUs (AMD EPYC).", "Together these used 9.0 vCPU-minutes."]}}